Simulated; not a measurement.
{"formula": "MgNiRh2B", "space_group": "P4/mmm", "property": "magnetocrystalline anisotropy and orbital moments", "method": {"name": "r²SCAN with spin–orbit coupling, in the projected form, by second variation, summed by tetrahedra, without the spins' canting", "program": "dft", "known_error": "On 20 ferromagnetic metals in our tests, given their measured structures and orders, it had the measured easy direction for 16 and the anisotropy constant within a factor of two for 10, but another order can reverse its sign. r²SCAN has no unique form for spins that can tilt. On 60 random magnets with small cells, in the DFT code but with smearing, older PAW data and coarser k-meshes, the spin–orbit part in its multicollinear form, which we trust less, differed from the projected form's by a median of 21%, and had the other sign for 6."}, "notes": ["The anisotropy is for 0 K, and includes the dipolar energy. We haven't tested the orbital moments against measurements.", "The remaining notes are on the crystal's structure and ground state.", "r²SCAN can give a metal moments that are too large, or that the real one lacks, and can choose the wrong order."], "caution": "Some of these results are doubtful; see the notes after them.", "values": {"anisotropy_constant_MJ_per_m3": -0.19, "anisotropy_energy_meV_per_magnetic_atom": -0.075, "easy_plane_at_right_angles_to": "c", "direction_is_clear_of_the_k_point_error": true, "spin_magnetisation_T": 0.16, "orbital_moments_μB": {"spins along c": {"Ni": 0.038, "Rh": 0.011}, "spins along a": {"Ni": 0.009, "Rh": 0.024}}}, "structure": {"cell": {"a": 4.073, "c": 3.836}, "sites": [["Mg", "1a", 0, 0, 0], ["Ni", "1c", 0.5, 0.5, 0], ["Rh", "2e", 0, 0.5, 0.5], ["B", "1d", 0.5, 0.5, 0.5]], "relaxed_in": "r²SCAN", "starting_structure": "a calculated one from the Alexandria database"}, "ground_state": {"method": "r²SCAN", "program": "dft", "energy_above_hull_meV_per_atom": 77, "magnetic_order": "ferromagnetic"}, "notes_on_the_results": {"notes": ["Spin–orbit coupling is added to the collinear state by second variation. In r²SCAN the spin moments within atomic spheres are Ni 0.51, Rh 0.23, B −0.03 μB.", "The spins lie in the plane at right angles to c. Along c they cost 0.075 meV per magnetic atom more, so K = −0.189 MJ/m³, to within about 0.068 from the k-points and how they are summed.", "In meV per magnetic atom, the energy along a less that along c is made of −0.066 from spin–orbit coupling in second variation with smearing, −0.009 from removing the smearing and +0.000 from the dipolar fields between the atoms (without a sample's shape). Half the change in each element's spin–orbit energy is Mg +0.000, Ni +0.155, Rh −0.225, B +0.000. That splits what two elements cause together equally between them, and would add up to the first part if second order were exact.", "Orbital moments are means over a site's atoms, projected on orthogonalised (Löwdin) atomic orbitals, in second variation, and positive where parallel to the atom's spin.", "The anisotropy field 2|K|/M would be 2.92 T, but no field, magnetic hardness or energy product is given as a value where μ₀M is under 0.2 T.", "The elements' parts nearly cancel, so second variation may be far off a self-consistent result.", "The dipolar part is summed over the spin density of the run without spin–orbit coupling. It leaves out each atom's field on itself, taking an atom to be all the points that lie nearest to it.", "In its projected form, r²SCAN sees the spin density only along the direction that is being tested, so a tilt of the spins away from that direction has no exchange field. Symmetry lets the spins cant when they lie along some of these directions. The projected form leaves out the energy of that canting, which can exceed the whole anisotropy, and reverse its sign.", "The finest k-mesh has 5,488 points. The directions' energies are summed on it by tetrahedra, which have no smearing but converge more slowly with the k-mesh. The density, the spin and orbital moments and the elements' shares have a Gaussian smearing of 0.1 eV. The PAW data and the cutoff, of 528 eV, are the defaults of the DFT code."]}, "run_times": {"this_property": ["r²SCAN single point (5 atoms, 686 k-points, spin-polarised): 14 s on 4 vCPUs (Intel Xeon).", "NumPy and SciPy, dipolar sum over the spin density: 2 s on 4 vCPUs (Intel Xeon).", "r²SCAN single point with force-theorem magnetic anisotropy, continued from the converged state (5 atoms, 686 k-points, 5,488-point k-mesh for the non-self-consistent bands, spin-polarised): 3.3 min on 4 vCPUs (Intel Xeon).", "Together these used 14 vCPU-minutes."]}}